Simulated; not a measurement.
{"material": "amorphous Sb₃₃Ge₁₇S₅₀", "nominal_atomic_percent": {"Ge": 17.0, "S": 50.0, "Sb": 33.0}, "how_its_cells_were_made": "A learned potential (a NEP) cooled 6 melts of about 100 atoms (starting temperature 1200 K) at 0.7 K/ps, under 0.3 GPa, and another, PET-MAD, annealed them. VASP, in r²SCAN+rVV10 without spin, then relaxed each glass's atoms and volume at 0 K. The melts were cooled under a load, which was chosen to bring six trial glasses near their measured densities. So fast a quench leaves more disorder than a real glass has, and the composition may really crystallise or unmix.", "cell": "Number 6 of 6. One cell's values scatter about the glass's.", "atoms_in_the_cell": {"Ge": 17, "S": 51, "Sb": 34}, "structure": {"method": "A learned potential's quench, last relaxed in r²SCAN+rVV10 by our DFT code.", "cubic_cell_side_angstrom": 14.116, "positions_angstrom": {"Ge": [[5.95, 5.31, 4.43], [12.46, 8.58, 7.5], [6.62, 3.04, 5.43], [2.37, 0.89, 11.77], [11.18, 10.17, 10.19], [10.9, 9.7, 4.49], [8.38, 4.59, 8.23], [11.71, 2.49, 1.04], [8.74, 11.23, 5.89], [7.21, 9.13, 0.57], [10.55, 11.25, 13.35], [2.28, 2.93, 0.64], [1.82, 5.69, 13.72], [13.74, 10.42, 2.43], [9.15, 1.45, 3.07], [1.51, 12.56, 4.46], [12.73, 0.64, 3.9]], "S": [[5.01, 0.36, 13.76], [10.57, 8.63, 8.71], [0.11, 6.43, 12.51], [3.26, 7.32, 13.91], [11.06, 6.38, 11.76], [3.68, 6.41, 9.34], [6.26, 8.97, 12.65], [6.83, 0.28, 8.72], [11.56, 9.86, 2.35], [1.71, 2.36, 7.5], [12.78, 9.55, 11.63], [13.92, 11.12, 4.54], [3.06, 11.56, 3.25], [12.79, 2.78, 2.98], [1.1, 1.2, 14.07], [0.85, 0.3, 3.4], [3.31, 13.74, 9.33], [10.97, 11.57, 5.72], [3.66, 10.57, 0.37], [6.15, 7.79, 1.99], [3.94, 6.03, 3.56], [9.35, 8.46, 0.33], [0.66, 6.56, 4.74], [9.39, 10.63, 11.38], [2.47, 12.89, 6.4], [7.95, 10.85, 7.92], [9.62, 3.07, 1.5], [6.97, 1.15, 2.66], [0.26, 1.33, 10.64], [11.96, 12.0, 9.2], [6.79, 2.73, 11.22], [3.96, 2.62, 2.02], [5.53, 9.49, 5.2], [12.01, 8.0, 5.37], [0.85, 8.59, 2.02], [8.7, 9.41, 4.54], [9.34, 0.42, 11.53], [6.36, 4.0, 7.56], [7.95, 13.09, 5.02], [7.12, 11.08, 1.6], [14.11, 11.75, 0.67], [1.05, 4.66, 1.45], [9.46, 5.94, 6.86], [12.41, 3.45, 13.31], [7.83, 6.09, 9.78], [2.81, 3.93, 12.78], [7.86, 5.49, 13.22], [3.39, 9.83, 8.07], [9.56, 2.81, 8.87], [11.85, 0.28, 0.58], [2.11, 12.69, 12.28]], "Sb": [[8.36, 12.63, 0.16], [7.0, 1.76, 0.23], [0.63, 9.14, 10.22], [7.54, 5.81, 2.37], [10.68, 13.4, 2.58], [2.12, 4.73, 4.63], [1.64, 9.22, 13.87], [10.53, 4.64, 5.02], [9.28, 2.88, 11.36], [4.52, 10.77, 12.16], [12.21, 5.88, 13.82], [4.5, 1.4, 5.64], [11.53, 13.7, 12.23], [9.34, 2.11, 5.67], [6.12, 7.39, 6.35], [2.26, 12.99, 0.62], [13.01, 3.74, 6.27], [12.57, 4.55, 9.01], [5.86, 12.19, 8.2], [0.11, 6.86, 8.41], [6.34, 13.07, 12.21], [4.76, 1.59, 8.55], [3.51, 9.07, 3.8], [13.8, 10.87, 8.04], [1.12, 0.05, 8.21], [6.21, 5.1, 11.45], [5.56, 4.24, 0.79], [1.89, 8.59, 6.23], [5.08, 8.43, 9.05], [12.12, 1.01, 6.47], [8.93, 7.6, 12.17], [1.08, 3.44, 9.66], [5.49, 12.81, 5.35], [3.46, 6.31, 6.88]]}}, "density": {"method": "The volume that VASP's r²SCAN+rVV10 gave after the learned potential's quench.", "known_error": "It was about 4% under the measured density in 32 chalcogenide glasses and films.", "g_per_cm3": 4.14}, "thermal_conductivity": {"method": "Calculated by the harmonic theory of Allen and Feldman, in r²SCAN+rVV10 without spin, by our plane-wave PAW DFT code. That relaxed the cell's atoms again at its volume, to 0.003 eV/Å, and found its force constants by perturbation theory, at 300 eV and Γ. They were interpolated to 4×4×4 wavevectors, with the long-ranged forces of the Born charges. A mode's diffusivity sums its couplings to the others by the heat flux, and we gave that sum's delta function a Gaussian's standard deviation of 0.48 meV, which is four spacings of the lower half of the modes. The modes have Bose–Einstein statistics, and the structure is frozen at every temperature. Anharmonicity, the long free paths of sound waves, any electrons' heat and a film's interfaces are left out.", "known_error": "It usually reads low, and it failed its check on changes. For about 35 chalcogenide glasses and films at room temperature, it gave a median of about 0.75 of the measured value, and 0.6 to 1.15 for eight in ten. Most bulk selenides read about 0.7, as did Ge₂Sb₂Te₅, the best-measured film, while one laboratory's films and two Te-rich glasses mostly read high. It followed the changes among bulk Ge–Ga–Se glasses, but among like tellurides it did worse than assuming none. Other temperatures are unchecked, and many such glasses soften or crystallise below 600 K.", "at_300_k_w_per_m_k": 0.168, "along_x_y_and_z_at_300_k_w_per_m_k": [0.163, 0.181, 0.16], "by_temperature_w_per_m_k": {"100 K": 0.143, "150 K": 0.156, "200 K": 0.162, "250 K": 0.166, "300 K": 0.168, "400 K": 0.17, "500 K": 0.171, "600 K": 0.171}}, "dielectric_response": {"method": "Perturbation theory in r²SCAN+rVV10 by our DFT code, on one shifted k-point, with the ions' part from the harmonic modes at Γ. One soft mode can dominate that part in a cell.", "known_error": "These weren't checked against measurements, and defect levels in a quenched cell's gap can inflate them. In 99 chalcogenide cells the electronic constant was a median 6% above that of a method in VASP, and the static one 9%. In this cell, the program warned that the k-points may be too few for this response.", "electronic_dielectric_constant": 10.6, "static_dielectric_constant": 20.5, "mean_born_charges_e": {"Ge": 2.42, "S": -1.97, "Sb": 1.74}}, "run_times": ["r²SCAN+rVV10 relaxation, perturbation theory with a field and Allen–Feldman sums in our DFT code (102 atoms): 584 s on 16 vCPUs (AMD EPYC)."]}